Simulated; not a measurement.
{"material": "amorphous Si₂₁Sb₁₃Te₆₆", "nominal_atomic_percent": {"Sb": 13.0, "Si": 21.0, "Te": 66.0}, "how_its_cells_were_made": "A learned potential (a NEP) cooled 6 melts of about 100 atoms (starting temperature 1200 K) at 0.7 K/ps, under 0.3 GPa, and another, PET-MAD, annealed them. VASP, in r²SCAN+rVV10 without spin, then relaxed each glass's atoms and volume at 0 K. The melts were cooled under a load, which was chosen to bring six trial glasses near their measured densities. So fast a quench leaves more disorder than a real glass has, and the composition may really crystallise or unmix.", "cell": "Number 2 of 6. One cell's values scatter about the glass's.", "atoms_in_the_cell": {"Sb": 14, "Si": 21, "Te": 67}, "structure": {"method": "A learned potential's quench, last relaxed in r²SCAN+rVV10 by our DFT code.", "cubic_cell_side_angstrom": 15.436, "positions_angstrom": {"Sb": [[5.97, 10.95, 13.82], [3.55, 4.08, 2.99], [5.1, 8.93, 0.23], [14.92, 9.87, 14.17], [4.34, 9.61, 11.71], [6.06, 13.94, 9.17], [11.69, 1.52, 5.48], [12.31, 0.28, 0.2], [9.32, 12.58, 10.3], [14.97, 3.48, 14.87], [15.1, 3.46, 7.02], [2.42, 1.18, 8.92], [9.16, 7.0, 13.62], [13.66, 12.86, 3.4]], "Si": [[5.46, 6.38, 12.83], [0.09, 6.96, 10.36], [10.46, 2.72, 9.38], [12.26, 4.9, 11.45], [9.58, 10.29, 7.35], [2.16, 12.61, 8.49], [3.04, 1.98, 15.13], [1.93, 7.33, 3.85], [10.71, 10.65, 13.78], [0.19, 9.26, 7.17], [4.75, 11.67, 2.13], [10.23, 5.37, 2.33], [5.0, 14.51, 6.82], [2.69, 14.53, 7.25], [10.42, 8.64, 4.6], [9.68, 14.37, 13.4], [14.68, 14.64, 7.29], [5.46, 13.63, 3.17], [7.04, 1.99, 8.21], [5.9, 0.94, 1.72], [8.92, 4.33, 10.11]], "Te": [[12.43, 10.84, 1.85], [0.95, 14.62, 5.41], [6.91, 10.44, 2.03], [12.53, 5.65, 3.27], [13.94, 10.61, 5.91], [11.78, 3.67, 7.44], [7.39, 10.64, 8.48], [7.6, 14.61, 2.21], [3.13, 10.85, 3.96], [6.72, 3.39, 1.84], [14.43, 4.68, 10.2], [15.07, 0.92, 12.83], [0.49, 13.21, 1.75], [14.14, 8.65, 9.12], [3.3, 7.6, 13.42], [6.04, 1.26, 6.0], [3.73, 12.96, 10.49], [10.2, 7.83, 6.95], [7.27, 4.5, 8.2], [14.24, 2.23, 4.61], [9.32, 3.15, 3.18], [10.19, 8.89, 0.05], [2.28, 1.64, 12.71], [0.81, 5.15, 3.04], [3.55, 11.67, 15.32], [2.31, 4.4, 11.31], [9.2, 0.68, 8.61], [11.72, 2.42, 11.56], [0.84, 7.03, 6.13], [4.99, 0.44, 14.85], [8.95, 10.33, 12.02], [10.52, 6.32, 10.26], [1.26, 9.35, 2.51], [0.58, 13.55, 12.78], [15.3, 7.11, 12.96], [5.43, 1.19, 10.0], [10.16, 4.83, 15.2], [11.38, 11.35, 8.76], [12.85, 2.9, 1.21], [9.73, 1.0, 14.82], [1.06, 1.75, 1.2], [1.26, 10.64, 12.11], [3.97, 4.31, 0.21], [10.39, 12.68, 15.26], [14.42, 12.77, 14.86], [3.95, 0.24, 3.25], [7.39, 14.12, 12.6], [2.46, 6.8, 9.72], [12.81, 10.41, 12.39], [5.1, 4.02, 11.98], [2.48, 10.21, 7.73], [12.95, 8.53, 3.84], [9.76, 11.05, 4.88], [14.81, 1.24, 8.8], [11.69, 14.86, 2.81], [5.83, 12.55, 5.45], [8.82, 7.35, 3.06], [4.38, 6.71, 3.71], [8.1, 3.82, 12.41], [12.24, 14.42, 6.75], [0.56, 6.05, 0.4], [15.14, 12.87, 9.06], [6.77, 6.53, 15.08], [6.54, 7.71, 11.06], [11.43, 14.18, 11.6], [2.52, 3.03, 6.8], [12.74, 5.93, 13.75]]}}, "density": {"method": "The volume that VASP's r²SCAN+rVV10 gave after the learned potential's quench.", "known_error": "It was about 4% under the measured density in 32 chalcogenide glasses and films.", "g_per_cm3": 4.9}, "thermal_conductivity": {"method": "Calculated by the harmonic theory of Allen and Feldman, in r²SCAN+rVV10 without spin, by our plane-wave PAW DFT code. That relaxed the cell's atoms again at its volume, to 0.003 eV/Å, and found its force constants by perturbation theory, at 300 eV and Γ. They were interpolated to 4×4×4 wavevectors, with the long-ranged forces of the Born charges. A mode's diffusivity sums its couplings to the others by the heat flux, and we gave that sum's delta function a Gaussian's standard deviation of 0.3 meV, which is four spacings of the lower half of the modes. The modes have Bose–Einstein statistics, and the structure is frozen at every temperature. Anharmonicity, the long free paths of sound waves, any electrons' heat and a film's interfaces are left out.", "known_error": "It usually reads low, and it failed its check on changes. For about 35 chalcogenide glasses and films at room temperature, it gave a median of about 0.75 of the measured value, and 0.6 to 1.15 for eight in ten. Most bulk selenides read about 0.7, as did Ge₂Sb₂Te₅, the best-measured film, while one laboratory's films and two Te-rich glasses mostly read high. It followed the changes among bulk Ge–Ga–Se glasses, but among like tellurides it did worse than assuming none. Other temperatures are unchecked, and many such glasses soften or crystallise below 600 K.", "at_300_k_w_per_m_k": 0.122, "along_x_y_and_z_at_300_k_w_per_m_k": [0.115, 0.134, 0.118], "by_temperature_w_per_m_k": {"100 K": 0.113, "150 K": 0.118, "200 K": 0.12, "250 K": 0.122, "300 K": 0.122, "400 K": 0.123, "500 K": 0.123, "600 K": 0.124}}, "dielectric_response": {"method": "Perturbation theory in r²SCAN+rVV10 by our DFT code, on one shifted k-point, with the ions' part from the harmonic modes at Γ. One soft mode can dominate that part in a cell.", "known_error": "These weren't checked against measurements, and defect levels in a quenched cell's gap can inflate them. In 99 chalcogenide cells the electronic constant was a median 6% above that of a method in VASP, and the static one 9%. In this cell, the program warned that the k-points may be too few for this response.", "electronic_dielectric_constant": 13.3, "static_dielectric_constant": 25.5, "mean_born_charges_e": {"Sb": 2.66, "Si": 1.96, "Te": -1.17}}, "run_times": ["r²SCAN+rVV10 relaxation, perturbation theory with a field and Allen–Feldman sums in our DFT code (102 atoms): 2,966 s on 16 vCPUs (AMD EPYC)."]}